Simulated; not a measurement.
{"formula": "La2ScAg2", "space_group": "P4/mbm", "property": "plasma frequency and Fermi velocity", "method": {"name": "r²SCAN", "program": "The DFT code and BoltzTraP2 26.3.1", "known_error": "In our tests on 28 metals, its plasma frequencies missed the measured ones by 13% in the median and were mostly too high, most of all in the magnets Fe and FeSn, at 1.7 and 2.6 times the measured."}, "notes": ["BoltzTraP2 interpolated the bands from 210 irreducible k-points. The sums over the Fermi surface are at 300 K, without spin–orbit coupling. The plasma frequency is Drude's, unscreened. All electrons are taken to have one mean free path λ, which isn't calculated. Correlations that make electrons heavier are left out."], "structure": {"cell": {"a": 8.348, "c": 3.991}, "sites": [["La", "4g", 0.1784, 0.6784, 0], ["Sc", "2b", 0, 0, 0.5], ["Ag", "4h", 0.3769, 0.8769, 0.5]], "relaxed_in": "r²SCAN", "starting_structure": "a calculated one from the Alexandria database"}, "values": {"plasma_frequency_eV": 2.37, "rms_fermi_velocity_1e5_m_per_s": 2.28, "resistivity_times_mean_free_path_1e-16_ohm_m2": 21.5, "lowest_plasma_frequency_eV": 2.18, "highest_plasma_frequency_eV": 2.71, "resistivity_times_mean_free_path_along_best_axis_1e-16_ohm_m2": 15.8, "resistivity_times_mean_free_path_along_worst_axis_1e-16_ohm_m2": 26.3}, "ground_state": {"method": "r²SCAN", "program": "dft", "energy_above_hull_meV_per_atom": 63, "magnetic_order": "none"}, "notes_on_the_results": {"notes": ["The plasma frequency is 2.18 eV in the ab plane and 2.71 along c, with a root mean square of 2.37. On their own k-mesh, these sums have 1.15 states per eV and atom at the Fermi level.", "The resistivity times λ is 26.3 × 10⁻¹⁶ Ω m² in the ab plane and 15.8 along c, with a harmonic mean of 21.5."]}, "run_times": {"this_property": ["r²SCAN single point with band energies (10 atoms, 160 k-points, bands at 40 k-points): 22 s on 4 vCPUs (AMD EPYC).", "r²SCAN single point with band energies, 4 runs (10 atoms, 160 k-points): from 12 s (bands at 90 k-points) to 21 s (bands at 320 k-points) on 16 vCPUs (AMD EPYC), summing to 66 s.", "BoltzTraP2, band interpolation and Boltzmann transport, 3 runs (10 atoms, 10 bands): from 4 s (40 irreducible k-points) to 4 s (210 irreducible k-points) on 4 vCPUs (AMD EPYC), summing to 12 s.", "Together these used 20 vCPU-minutes."]}}